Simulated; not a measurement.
{"formula": "Ba2MgZn", "space_group": "P4/mmm", "property": "relaxed structure and formation energy", "method": {"name": "r²SCAN", "program": "dft", "known_error": "On alloys and other crystals with few anions or none in our tests, it missed measured formation enthalpies by 0.05 eV per atom and volumes by 1.5% on average. Its competing phases and elements may have used any of our builds. Put on one zero, their energies agreed within 0.13 meV per atom in nine of ten, but about one magnetic run in fifty ended in another state."}, "notes": ["A learned potential took the relaxation's first steps, and DFT finished it. No distortion of lower symmetry was looked for, except any that an order of spins or orbitals brings, so the crystal may be unstable against one.", "The hull is built from a list of measured and predicted phases of these elements, in the same method. Most of those were relaxed by a learned potential and then loosely by DFT, which in a few left the potential's cell as it was.", "The states at the Fermi level are averaged over about 0.1 eV.", "The formation energy is relative to bcc Ba, hcp Mg and hcp Zn.", "Our list of phases has no other structure of this formula, so none was compared."], "values": {"formation_energy_eV_per_atom": -0.105, "energy_above_hull_meV_per_atom": 35, "cohesive_energy_eV_per_atom": 1.92, "band_gap_eV": 0.0, "states_at_fermi_level_per_eV_per_atom": 0.72, "unenhanced_sommerfeld_coefficient_mJ_per_K2_per_mol_of_atoms": 1.69, "density_g_per_cm3": 4.02, "volume_Å3_per_atom": 37.62, "magnetic_order": "none", "dimensions_of_bonding": 3, "is_polar": false, "nearest_neighbours_Å": {"Ba–Zn": 3.54, "Ba–Mg": 3.79}, "neighbours": {"Ba": "4 Zn at 3.54 Å, 4 Mg at 3.79 Å and 5 Ba (1 at 3.91 and 4 at 4.17 Å)", "Mg": "8 Ba at 3.79 Å", "Zn": "8 Ba at 3.54 Å [cube]"}, "lowest_mixture_of_other_formulas": [{"formula": "Ba2Zn", "space_group": "I4/mmm", "share_of_atoms": 0.469, "formation_energy_eV_per_atom": -0.149, "structure_is_from": "the Materials Project"}, {"formula": "BaMg2", "space_group": "P6_3/mmc", "share_of_atoms": 0.375, "formation_energy_eV_per_atom": -0.097, "structure_is_from": "the Materials Project"}, {"formula": "Ba2Zn3", "space_group": "Immm", "share_of_atoms": 0.156, "formation_energy_eV_per_atom": -0.215, "structure_is_from": "Alexandria"}], "energy_above_that_mixture_meV_per_atom": 35}, "structure": {"cell": {"a": 4.168, "c": 8.661}, "sites": [["Ba", "2g", 0, 0, 0.2744], ["Mg", "1c", 0.5, 0.5, 0], ["Zn", "1d", 0.5, 0.5, 0.5]], "relaxed_in": "r²SCAN", "before_relaxation": {"source": "a calculated one from the Alexandria database", "space_group": "P4/mmm", "cell": {"a": 4.18, "c": 8.668}, "sites": [["Ba", "2g", 0, 0, 0.2701], ["Mg", "1c", 0.5, 0.5, 0], ["Zn", "1d", 0.5, 0.5, 0.5]]}}, "notes_on_the_results": {"notes": ["The relaxed crystal is itself among the listed phases, one from Alexandria.", "No moments survive from a start with parallel spins."]}, "run_times": {"relaxation_and_ground_state": ["The learned potential PET-MAD, first guess at the structure, which DFT may not use (4 atoms): 16 s on 4 vCPUs (AMD EPYC).", "r²SCAN single point, 3 runs (4 atoms): from 6 s (216 k-points, light settings) to 12 s (216 k-points, spin-polarised, light settings) on 4 vCPUs (AMD EPYC), summing to 28 s.", "r²SCAN relaxation (4 atoms, 294 k-points, 5 steps): 14 s on 4 vCPUs (AMD EPYC).", "r²SCAN relaxation (4 atoms, 1,440 k-points, 5 steps): 15 s on 16 vCPUs (AMD EPYC).", "r²SCAN single point with band energies (4 atoms, 294 k-points, bands at 148 k-points): 11 s on 4 vCPUs (AMD EPYC).", "Together these used 8.6 vCPU-minutes."]}}